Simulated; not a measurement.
{"formula": "NbPdSi", "space_group": "P2_1/m", "property": "Bader charges", "method": {"name": "r²SCAN, with Bader's analysis of the density", "program": "our DFT code", "known_error": "In our tests on over 100 crystals, our DFT code's and VASP's mean charges of an element differed by 0.01 e in the median, and by about 0.3 e at most, in perchlorates, where our DFT code's match a calculation with all the electrons."}, "notes": ["Sites are numbered by element in the order of the structure's list, and are given only where an element's atoms differ by 0.05 e or more.", "A Bader charge is not an oxidation state: in a salt it's usually smaller, and in an alloy it also counts how the atoms share the space.", "Our own script averages the atoms' charges, and gives any maximum of the density on a bond between two like atoms of a non-metal or metalloid to those atoms.", "Electrons between the atoms, as in an electride, count as an atom's unless the density has a maximum there."], "caution": "The crystal's structure or ground state is in some doubt; see the notes after the results.", "values": {"mean_charges_e": {"Nb": 1.14, "Pd": -0.91, "Si": -0.23}, "charges_of_unlike_sites_e": {"Pd1": -0.84, "Pd2": -0.89, "Pd3": -0.99, "Si1": -0.03, "Si2": -0.34, "Si3": -0.34}, "mean_basin_volumes_Å3": {"Nb": 14.4, "Pd": 17.0, "Si": 14.0}}, "structure": {"cell": {"a": 6.505, "b": 3.753, "c": 11.152, "beta": 89.96}, "sites": [["Nb", "2e", 0.0237, 0.25, 0.2092], ["Nb", "2e", 0.5308, 0.25, 0.1092], ["Nb", "2e", 0.6357, 0.25, 0.4295], ["Pd", "2e", 0.0152, 0.25, 0.5899], ["Pd", "2e", 0.1515, 0.25, 0.9597], ["Pd", "2e", 0.6273, 0.25, 0.703], ["Si", "2e", 0.2316, 0.25, 0.4102], ["Si", "2e", 0.269, 0.25, 0.7488], ["Si", "2e", 0.7653, 0.25, 0.9085]], "relaxed_in": "r²SCAN", "starting_structure": "a calculated one from the Alexandria database"}, "ground_state": {"method": "r²SCAN", "program": "our DFT code", "energy_above_hull_meV_per_atom": 34, "magnetic_order": "none"}, "notes_on_the_results": {"notes": ["The remaining notes are on the crystal's structure and ground state.", "The crystal lies 34 meV per atom above another structure of this formula, one from the Materials Project in space group Pnma."]}, "run_times": {"this_property": ["Our DFT code, r²SCAN single point with Bader charges (18 atoms, 336 k-points): 45 s on 16 vCPUs (Intel Xeon)."]}}